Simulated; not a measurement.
{"formula": "C4H12O10Sr", "space_group": "P-1", "property": "electric field gradients and quadrupole couplings", "method": {"name": "r²SCAN+rVV10", "program": "dft", "known_error": "In our tests on 74 crystals, 83 quadrupole couplings of various elements lay typically 10% from the measured ones, and within 25% four times in five, though small ones can be far off."}, "notes": ["The gradients are for atoms at rest. Vzz is the tensor's principal value of largest size. A coupling is the size of eQVzz/h, for the isotope's tabulated quadrupole moment Q (Stone, IAEA, INDC(NDS)-0833, 2021). A site's number counts its element's sites in the structure's order.", "Our tests had no ²H. Where water or a CH₃, NH₃ or NH₄ group turns, a measured coupling is an average, and can be far smaller.", "The remaining notes are on the crystal's structure and ground state.", "The gap in r²SCAN+rVV10 is typically 20 to 30% too narrow, by our tests."], "caution": "Some of these results are doubtful; see the notes after them.", "structure": {"cell": {"a": 6.244, "b": 8.421, "c": 10.256, "alpha": 95.89, "beta": 105.22, "gamma": 107.09}, "sites": [["Sr", "2i", 0.1523, 0.2936, 0.2244], ["H", "2i", 0.0357, 0.2588, 0.7923], ["H", "2i", 0.1933, 0.5127, 0.9315], ["H", "2i", 0.244, 0.7783, 0.0521], ["H", "2i", 0.2034, 0.9467, 0.0513], ["H", "2i", 0.2163, 0.8681, 0.6334], ["H", "2i", 0.2883, 1.0181, 0.7618], ["H", "2i", 0.267, 0.2696, 0.6247], ["H", "2i", 0.2484, 0.0124, 0.4134], ["H", "2i", 0.3195, 0.5301, 0.5706], ["H", "2i", 0.4138, 0.1885, 0.0248], ["H", "2i", 0.4838, 0.1602, 0.4486], ["H", "2i", 0.5313, 0.1521, 0.1684], ["C", "2i", 0.0826, 0.3702, 0.7455], ["C", "2i", 0.1167, 0.6545, 0.3856], ["C", "2i", 0.3099, 0.3789, 0.7069], ["C", "2i", 0.4864, 0.3605, 0.8336], ["O", "2i", 0.1167, 0.8237, 0.0215], ["O", "2i", 0.1154, 0.5192, 0.8359], ["O", "2i", 0.1804, 0.5296, 0.411], ["O", "2i", 0.2041, 0.8002, 0.4619], ["O", "2i", 0.2202, 0.8944, 0.7294], ["O", "2i", 0.3141, 0.1297, 0.4045], ["O", "2i", 0.3394, 0.5131, 0.099], ["O", "2i", 0.3798, 0.1484, 0.1062], ["O", "2i", 0.4057, 0.5326, 0.6674], ["O", "2i", 0.4419, 0.2155, 0.8652]], "relaxed_in": "r²SCAN+rVV10", "starting_structure": "a measured one from the Crystallography Open Database"}, "values": {"sites": {"Sr": {"Vzz_1e21_V_per_m2": 2.34, "asymmetry": 1.0, "isotope": "87Sr", "quadrupole_coupling_size_MHz": 17.2, "highest_NQR_line_MHz": 2.63}, "H1": {"Vzz_1e21_V_per_m2": 2.53, "asymmetry": 0.05, "isotope": "2H", "quadrupole_coupling_size_MHz": 0.175, "highest_NQR_line_MHz": 0.133}, "H2": {"Vzz_1e21_V_per_m2": 3.05, "asymmetry": 0.19, "isotope": "2H", "quadrupole_coupling_size_MHz": 0.211, "highest_NQR_line_MHz": 0.168}, "H3": {"Vzz_1e21_V_per_m2": 3.8, "asymmetry": 0.1, "isotope": "2H", "quadrupole_coupling_size_MHz": 0.263, "highest_NQR_line_MHz": 0.204}, "H4": {"Vzz_1e21_V_per_m2": 3.07, "asymmetry": 0.14, "isotope": "2H", "quadrupole_coupling_size_MHz": 0.212, "highest_NQR_line_MHz": 0.167}, "H5": {"Vzz_1e21_V_per_m2": 3.5, "asymmetry": 0.11, "isotope": "2H", "quadrupole_coupling_size_MHz": 0.242, "highest_NQR_line_MHz": 0.188}, "H6": {"Vzz_1e21_V_per_m2": 3.21, "asymmetry": 0.12, "isotope": "2H", "quadrupole_coupling_size_MHz": 0.222, "highest_NQR_line_MHz": 0.173}, "H7": {"Vzz_1e21_V_per_m2": 2.52, "asymmetry": 0.06, "isotope": "2H", "quadrupole_coupling_size_MHz": 0.174, "highest_NQR_line_MHz": 0.133}, "H8": {"Vzz_1e21_V_per_m2": 3.63, "asymmetry": 0.13, "isotope": "2H", "quadrupole_coupling_size_MHz": 0.251, "highest_NQR_line_MHz": 0.196}, "H9": {"Vzz_1e21_V_per_m2": 2.87, "asymmetry": 0.19, "isotope": "2H", "quadrupole_coupling_size_MHz": 0.198, "highest_NQR_line_MHz": 0.158}, "H10": {"Vzz_1e21_V_per_m2": 3.36, "asymmetry": 0.12, "isotope": "2H", "quadrupole_coupling_size_MHz": 0.232, "highest_NQR_line_MHz": 0.181}, "H11": {"Vzz_1e21_V_per_m2": 3.52, "asymmetry": 0.13, "isotope": "2H", "quadrupole_coupling_size_MHz": 0.243, "highest_NQR_line_MHz": 0.19}, "H12": {"Vzz_1e21_V_per_m2": 3.35, "asymmetry": 0.12, "isotope": "2H", "quadrupole_coupling_size_MHz": 0.232, "highest_NQR_line_MHz": 0.181}, "C1": {"Vzz_1e21_V_per_m2": 3.24, "asymmetry": 0.4}, "C2": {"Vzz_1e21_V_per_m2": 4.07, "asymmetry": 0.41}, "C3": {"Vzz_1e21_V_per_m2": 3.11, "asymmetry": 0.34}, "C4": {"Vzz_1e21_V_per_m2": 4.06, "asymmetry": 0.38}, "O1": {"Vzz_1e21_V_per_m2": -12.9, "asymmetry": 0.83, "Vzz_axis": "at 88° to the line to its nearest atom, an H", "isotope": "17O", "quadrupole_coupling_size_MHz": 8.0, "highest_NQR_line_MHz": 2.18}, "O2": {"Vzz_1e21_V_per_m2": -16.3, "asymmetry": 0.97, "Vzz_axis": "at 88° to the line to its nearest atom, an H", "isotope": "17O", "quadrupole_coupling_size_MHz": 10.1, "highest_NQR_line_MHz": 2.68}, "O3": {"Vzz_1e21_V_per_m2": -12.5, "asymmetry": 0.55, "Vzz_axis": "at 89° to its shortest bond (to C)", "isotope": "17O", "quadrupole_coupling_size_MHz": 7.75, "highest_NQR_line_MHz": 2.21}, "O4": {"Vzz_1e21_V_per_m2": -12.1, "asymmetry": 0.69, "Vzz_axis": "at 89° to its shortest bond (to C)", "isotope": "17O", "quadrupole_coupling_size_MHz": 7.52, "highest_NQR_line_MHz": 2.09}, "O5": {"Vzz_1e21_V_per_m2": -12.3, "asymmetry": 0.91, "Vzz_axis": "at 89° to the line to its nearest atom, an H", "isotope": "17O", "quadrupole_coupling_size_MHz": 7.63, "highest_NQR_line_MHz": 2.05}, "O6": {"Vzz_1e21_V_per_m2": -13.8, "asymmetry": 0.81, "Vzz_axis": "at 89° to the line to its nearest atom, an H", "isotope": "17O", "quadrupole_coupling_size_MHz": 8.53, "highest_NQR_line_MHz": 2.33}, "O7": {"Vzz_1e21_V_per_m2": -12.7, "asymmetry": 0.49, "Vzz_axis": "at 88° to its shortest bond (to C)", "isotope": "17O", "quadrupole_coupling_size_MHz": 7.84, "highest_NQR_line_MHz": 2.25}, "O8": {"Vzz_1e21_V_per_m2": -12.7, "asymmetry": 0.8, "Vzz_axis": "at 88° to the line to its nearest atom, an H", "isotope": "17O", "quadrupole_coupling_size_MHz": 7.88, "highest_NQR_line_MHz": 2.15}, "O9": {"Vzz_1e21_V_per_m2": 16.1, "asymmetry": 0.96, "Vzz_axis": "at 50° to the line to its nearest atom, an H", "isotope": "17O", "quadrupole_coupling_size_MHz": 9.97, "highest_NQR_line_MHz": 2.65}, "O10": {"Vzz_1e21_V_per_m2": -11.5, "asymmetry": 0.72, "Vzz_axis": "at 89° to its shortest bond (to C)", "isotope": "17O", "quadrupole_coupling_size_MHz": 7.14, "highest_NQR_line_MHz": 1.98}}}, "ground_state": {"method": "r²SCAN+rVV10", "program": "dft", "energy_above_hull_meV_per_atom": 74, "magnetic_order": "none"}, "notes_on_the_results": {"notes": ["By Löwdin's projections, O2's p orbital along the axis of Vzz holds 1.90 electrons, and the two across it 1.49 each on average; O6's p orbital along the axis of Vzz holds 1.94 electrons, and the two across it 1.57 each on average; O9's p orbital along the axis of Vzz holds 1.33 electrons, and the two across it 1.78 each on average. These counts move charge from anions to cations, so they compare only between sites with like neighbours, and to about 0.03 electron. In our tests such counts followed large changes of a gradient, but not always those of about 10%.", "Where the asymmetry is near 1, Vzz's sign and axis say little."]}, "run_times": {"this_property": ["r²SCAN+rVV10 single point with electric field gradients (54 atoms, 90 k-points): 23 s on 16 vCPUs (AMD EPYC).", "r²SCAN+rVV10 single point (54 atoms, 90 k-points): 44 s on 16 vCPUs (AMD EPYC).", "Together these used 18 vCPU-minutes."]}}